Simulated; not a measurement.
{"formula": "K2ThPuTe4", "space_group": "P2/m", "property": "band gap", "method": {"name": "HSE06, without phonons or spin–orbit coupling", "program": "dft", "known_error": "In our tests HSE06 left no gap in two magnets that are measured to have one of about 1 eV or more."}, "notes": ["The calculation keeps the crystal's symmetry, so it could miss a gap that needs orbitals or charges to order, or atoms to pair.", "The remaining notes are on the crystal's structure and ground state.", "A partly filled 5f shell has several states in r²SCAN, and a calculation can end in one that is up to 0.1 eV per atom above the lowest, with another gap and another ranking of the magnetic orders. In our tests, r²SCAN's volumes for metals with moments on plutonium ran from 6% too small to 10% too large.", "The ground state's moments on plutonium are the spins alone, without the orbital moments that spin–orbit coupling brings. The real moments on plutonium, and their order, may be quite different, and in many such metals they vanish.", "DFT can miss strong correlation in the 5f bands of plutonium, so the real states at the Fermi level may be quite different.", "r²SCAN+rVV10 can give a metal moments that are too large, or that the real one lacks, and can choose the wrong order."], "structure": {"cell": {"a": 7.905, "b": 4.58, "c": 8.529, "beta": 107.97}, "sites": [["K", "1a", 0, 0, 0], ["K", "1e", 0.5, 0.5, 0], ["Th", "1f", 0, 0.5, 0.5], ["Pu", "1g", 0.5, 0, 0.5], ["Te", "2m", 0.2359, 0, 0.7194], ["Te", "2n", 0.2551, 0.5, 0.2817]], "relaxed_in": "r²SCAN+rVV10", "starting_structure": "a calculated one from the Alexandria database"}, "values": {"band_gap_eV": 0.0}, "ground_state": {"method": "r²SCAN+rVV10", "program": "dft", "energy_above_hull_meV_per_atom": 13, "band_gap_eV": 0.0, "band_gap_with_spin_orbit_eV": 0.0, "magnetic_order": "antiferromagnetic"}, "notes_on_the_results": {"notes": ["The bands touch, cross or nearly do, so any gap is under 0.05 eV.", "The band edges aren't followed once the gap has closed, so how far the bands overlap or have crossed is unknown.", "The remaining notes are on the crystal's structure and ground state.", "Spin–orbit coupling takes the ground state's density of states at the Fermi level from 0.53 to 0.66 per eV per atom."]}, "run_times": {"this_property": ["HSE06 single point with band energies, 2 runs (16 atoms, 30 k-points, bands at 12 k-points, spin-polarised): 31 to 33 min each on 32 vCPUs (Intel Xeon).", "PBEsol+U single point, 3 runs (16 atoms, 6 k-points, spin-polarised): 24 to 79 s each on 4 vCPUs (Intel Xeon), summing to 2.4 min.", "PBEsol+U search for the lowest filling of the orbitals (16 atoms, 6 k-points, spin-polarised, light settings): 3.6 min on 4 vCPUs (Intel Xeon).", "Together these used 35 vCPU-hours."]}}